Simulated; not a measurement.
{"formula": "Mg2HgCdS4", "space_group": "I-42m", "property": "point defect", "of": {"defect": "In on Cd's site"}, "method": {"name": "DD-RSH-CAM supercell at one k-point, with the atoms held where r²SCAN left them after a search in PBEsol, and corrected for its size", "program": "VASP 6.6.1, with our DFT code for the band gap and the permittivities, and pydefect 0.10.1 for the correction", "known_error": "Seventeen donors' levels were 0.19 eV from measured ones on average, but the six deeper than 0.1 eV were 0.4 off and the worst 1.7."}, "notes": ["Charges from +1 to −1 were calculated, in a supercell of 48 atoms whose images lie 10.8 Å apart. There, at one mean-value k-point, away from Γ, VASP relaxed twelve defect structures with PBEsol, and then, with r²SCAN, the best at each charge that the defect held. A relaxation stops, often at its first step in the second functional, once it is predicted to gain under 4 meV more in the first or 8 meV in the second, and that gain is counted. One that runs out of steps may have up to 50 meV left. The size correction (after Kumagai and Oba) uses a static permittivity of 8.8 to 9.6 by axis.", "VASP then ran DD-RSH-CAM on three of the defect's structures and on the perfect cell, with the atoms held. Those are the states that were stable in r²SCAN or might become so, and the hybrid hasn't tested any other charge. The valence-band top is the perfect cell's highest level, moved by r²SCAN's step from its k-point to the true top, and the gap of 3.3 eV is DD-RSH-CAM's by our DFT code. These values leave out spin–orbit coupling, which hardly changes the ground state's gap. DD-RSH-CAM's share of exact exchange falls from 100% at short range to 20% at long range, which is the inverse of the crystal's electronic permittivity, and is half way between at 0.4 Å.", "Only the nearest neighbours are listed, so longer bonds may be left out.", "A shallow level's depth isn't the hybrid's own, since the model takes its mass and permittivity from the study in r²SCAN.", "The remaining notes are on the crystal's structure and ground state.", "The gap in r²SCAN is typically 20 to 30% too narrow, by our tests."], "values": {"host_band_gap_eV": 3.28, "stable_charges": [1, 0], "transition_levels": [{"charges": "+1/0", "above_valence_band_eV": 3.24, "below_conduction_band_eV": 0.04, "kind": "shallow donor"}]}, "structure": {"cell": {"a": 5.799, "c": 11.475}, "sites": [["Mg", "4d", 0, 0.5, 0.25], ["Hg", "2a", 0, 0, 0], ["Cd", "2b", 0, 0, 0.5], ["S", "8i", 0.2479, 0.2479, 0.3673]], "relaxed_in": "r²SCAN", "starting_structure": "a calculated one from the Alexandria database"}, "ground_state": {"method": "r²SCAN", "program": "our DFT code", "energy_above_hull_meV_per_atom": 27, "magnetic_order": "none"}, "notes_on_the_results": {"notes": ["As the Fermi level rises through the gap, the defect's charge goes from +1 to 0. (+1/0) is shallow: no deeper state of its electron was found, and a hydrogen-like model with a calculated band mass of 0.22 free-electron masses binds it by roughly 0.035 eV. No negative state was found to be stable in the gap (though the crossing (+1/−1) lies only 0.36 eV inside the conduction band).", "Counting from the valence-band top, the study from r²SCAN's energies, in HSE06's gap of 2.6 eV, has (+1/0) shallow, about 0.035 eV from the conduction-band bottom by a hydrogen-like model.", "At a charge of +1, it has 4 S at 2.49 Å, where Cd had 4 S at 2.54 Å."]}, "run_times": {"this_property": ["Our DFT code, r²SCAN DFPT permittivity and Born charges with their ground state (8 atoms, 75 k-points, further k-points of its own for the field's response): 40 s on 4 vCPUs (AMD EPYC).", "Our DFT code, RPA@r²SCAN dielectric matrix at one q-point with its ground state (8 atoms, 4 k-points, 805 empty bands, 150 eV screening cutoff): 18 s on 16 vCPUs (AMD EPYC).", "Our DFT code, DD-RSH-CAM single point (8 atoms, 75 k-points): 39 s on 16 vCPUs (AMD EPYC).", "Our DFT code, DD-RSH-CAM's screened stand-in single point with band energies (8 atoms, 75 k-points, bands at 1 k-point): 50 s on 16 vCPUs (AMD EPYC).", "Our DFT code, r²SCAN single point (8 atoms, 75 k-points): 7 s on 4 vCPUs (AMD EPYC).", "Our DFT code, HSE06 single point with band energies (8 atoms, 75 k-points, bands at 1 k-point): 42 s on 16 vCPUs (AMD EPYC).", "Our DFT code, r²SCAN single point with band energies (8 atoms, 5×5×5 k-mesh, bands at 4 k-points): 7 s on 4 vCPUs (AMD EPYC).", "Our DFT code, r²SCAN DFPT Γ-point phonons, permittivity and Born charges with their ground state (8 atoms, 75 k-points, further k-points of its own for the field's response): 22 s on 16 vCPUs (AMD EPYC).", "pydefect, finite-size charge corrections, 20 runs: 3 to 4 s each on 4 vCPUs (AMD EPYC), summing to 73 s.", "Its runs, timed or not, include those on the perfect crystal, and the semilocal search for the defect's structures."]}}